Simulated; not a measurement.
{"formula": "Rb2C6O4Br2·2H2O", "space_group": "P2_1/c", "property": "relaxed structure and formation energy", "method": {"name": "r²SCAN+rVV10", "program": "dft", "known_error": "On molecular and organic crystals with hydrogen in our tests, none with a Hubbard U, it put 14 formation energies 0.1 eV per atom below their measured enthalpies, and made volumes 5% too small, on average. Its competing phases and elements may have used one too. Put on one zero, their energies agreed within 0.13 meV per atom in nine of ten, but about one magnetic run in fifty ended in another state."}, "notes": ["The hull is built from a list of measured and predicted phases of these elements, in the same method. Most of those were relaxed by a learned potential and then loosely by DFT, which in a few left the potential's cell as it was.", "The formation energy leaves out zero-point energy, which matters with so much hydrogen.", "A label such as H1 counts that element's sites, in the structure's order.", "Our list of phases has no other structure of this formula, so none was compared.", "The gap in r²SCAN+rVV10 is typically 20 to 30% too narrow, by our tests."], "caution": "Some of these results are doubtful; see the notes after them.", "structure": {"cell": {"a": 3.899, "b": 9.417, "c": 15.184, "beta": 100.51}, "sites": [["Rb", "4e", 0.1274, 0.1624, 0.2989], ["H", "4e", 0.4936, 0.0715, 0.7547], ["H", "4e", 0.4042, 0.1436, 0.6615], ["C", "4e", 0.3748, 0.643, 0.4956], ["C", "4e", 0.3737, 0.5667, 0.5744], ["C", "4e", 0.4899, 0.5877, 0.4202], ["O", "4e", 0.2721, 0.6147, 0.6423], ["O", "4e", 0.344, 0.0629, 0.6954], ["O", "4e", 0.4904, 0.6524, 0.3487], ["Br", "4e", 0.2231, 0.6649, 0.9915]], "relaxed_in": "r²SCAN+rVV10", "before_relaxation": {"source": "a measured one from the Crystallography Open Database", "space_group": "P2_1/c", "cell": {"a": 4.023, "b": 9.549, "c": 15.208, "beta": 98.72}, "sites": [["Rb", "4e", 0.1102, 0.166, 0.296], ["H", "4e", 0.369, 0.016, 0.749], ["H", "4e", 0.376, 0.154, 0.703], ["C", "4e", 0.382, 0.6415, 0.4969], ["C", "4e", 0.3858, 0.568, 0.5761], ["C", "4e", 0.4852, 0.5847, 0.4202], ["O", "4e", 0.3016, 0.6168, 0.6451], ["O", "4e", 0.3511, 0.0562, 0.6907], ["O", "4e", 0.4847, 0.649, 0.3483], ["Br", "4e", 0.2364, 0.6711, 0.9934]]}}, "values": {"formation_energy_eV_per_atom": -0.882, "energy_above_hull_meV_per_atom": 250, "cohesive_energy_eV_per_atom": 4.75, "band_gap_eV": 1.55, "gap_is_direct": false, "least_direct_gap_eV": 1.59, "density_g_per_cm3": 3.05, "volume_Å3_per_atom": 13.7, "magnetic_order": "none", "dimensions_of_bonding": 3, "is_polar": false, "nearest_neighbours_Å": {"H–O": 0.97, "C–O": 1.25, "C–C": 1.4, "C–Br": 1.9, "Rb–O": 2.82}, "neighbours": {"Rb": "7 O at 2.82 to 3.22 Å and 2 Br at 3.69 Å [1 more O at 3.64 Å]", "H1": "1 O at 0.98 Å, facing 1 O at 1.71 Å (O–H···O 170°)", "H2": "1 O at 0.97 Å, facing 1 O at 1.98 Å (O–H···O 151°)", "C1": "2 C at 1.40 Å (124° apart) and 1 Br at 1.90 Å", "C2 and C3": "1 O at 1.25 Å and 2 C at 1.40 to 1.55 Å", "O1 and O3": "1 C at 1.25 Å and 2 Rb at 2.85 to 3.15 Å", "O2": "2 H at 0.97 and 0.98 Å (105° apart) and 3 Rb (1 at 2.82, 1 at 2.95 and 1 at 3.22 Å)", "Br": "1 C at 1.90 Å and 2 Rb at 3.69 Å"}, "shortest_distances_of_other_pairs_Å": {"Rb–C": 3.55, "Rb–Rb": 3.9}, "lowest_mixture_of_other_formulas": [{"formula": "CO2", "space_group": "Pa-3", "share_of_atoms": 0.3, "formation_energy_eV_per_atom": -1.384, "structure_is_from": "the Materials Project"}, {"formula": "H2O", "space_group": "R-3", "share_of_atoms": 0.3, "formation_energy_eV_per_atom": -1.067, "structure_is_from": "the Materials Project"}, {"formula": "RbBr", "space_group": "Pm-3m", "share_of_atoms": 0.2, "formation_energy_eV_per_atom": -1.985, "structure_is_from": "the Materials Project"}, {"formula": "C", "share_of_atoms": 0.2}], "energy_above_that_mixture_meV_per_atom": 250}, "measured": ["The calculation began from the structure of COD 2105055 (Molčanov and Kojić-Prodić, Acta Crystallographica B, 2012, doi:10.1107/S0108768111051159).", "Measured: volume 14.44 Å³/atom (293 K, diffraction)."], "notes_on_the_results": {"notes": ["DFT reaches this structure both by itself and after a learned potential has taken the relaxation's first steps. No distortion of lower symmetry was looked for, except any that an order of spins or orbitals brings, so the crystal may be unstable against one.", "Its volume ends 5% smaller than in the measured structure from which it began.", "The formation energy is relative to bcc Rb, H₂ molecules, graphite, O₂ molecules and solid Br₂.", "The RbBr in the mixture lies 3 meV per atom below its usual form, which is in space group Fm-3m (COD 9009737).", "The relaxed crystal is itself among the listed phases, and the Materials Project or the COD lists a sample in its space group.", "No moments survive from a start with parallel spins.", "The band gap is indirect, from a point near k = (0.21, 0.44, −0.54) to Γ. The least direct gap lies at the zone-boundary point k = (0, 0.5, 0). Here k is in the reciprocal axes of the conventional cell."]}, "run_times": {"relaxation_and_ground_state": ["The learned potential PET-MAD, first guess at the structure, which DFT may not use (40 atoms): 26 s on 4 vCPUs (AMD EPYC).", "r²SCAN+rVV10 single point, 3 runs (40 atoms): from 11 s (72 k-points) to 16 s (20 k-points, spin-polarised) on 16 vCPUs (AMD EPYC), summing to 40 s.", "r²SCAN+rVV10 relaxation, 2 runs (40 atoms): 21 s (20 k-points, 10 steps) and 22 s (12 k-points, 9 steps) on 16 vCPUs (AMD EPYC).", "r²SCAN+rVV10 single point with band energies, 2 runs (40 atoms, 20 k-points): 16 s (bands at 30 k-points) and 23 s (bands at 53 k-points) on 16 vCPUs (AMD EPYC).", "Together these used 34 vCPU-minutes."]}}